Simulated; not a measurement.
{"material": "amorphous Cu₆₄La₂₃Ti₁₃", "nominal_atomic_percent": {"Cu": 64.0, "La": 23.0, "Ti": 13.0}, "how_its_cells_were_made": "The learned potential PET-MAD-S 1.6 cooled 6 melts of about 100 atoms (starting temperature 1500 to 1600 K) at 12 to 13 K/ps, with its pressure corrected to DFT's, to 45% of their starting temperature, and then to 300 K in a few ps. VASP, in r²SCAN at one k-point, without spin, then relaxed each glass's atoms and volume at 0 K. So fast a quench leaves more disorder than a real glass has, and the composition may really crystallise or unmix.", "cell": "Number 2 of 6. One cell's values scatter about the glass's.", "atoms_in_the_cell": {"Cu": 65, "La": 23, "Ti": 13}, "structure": {"method": "A learned potential's quench, relaxed in r²SCAN by VASP.", "cubic_cell_side_angstrom": 12.235, "positions_angstrom": {"Cu": [[7.8, 3.93, 3.94], [7.76, 10.54, 3.08], [1.99, 9.62, 10.27], [8.4, 0.63, 6.38], [12.03, 8.4, 10.26], [6.75, 9.82, 11.6], [1.82, 5.13, 2.33], [4.84, 5.4, 7.15], [3.43, 10.72, 3.86], [7.88, 3.95, 10.95], [10.29, 9.26, 8.57], [1.22, 2.76, 6.86], [0.33, 0.0, 6.91], [0.27, 1.4, 4.7], [5.89, 7.67, 10.81], [3.62, 3.1, 7.74], [3.73, 1.21, 2.18], [0.24, 3.48, 9.17], [12.1, 3.94, 1.15], [5.57, 12.03, 2.91], [6.58, 8.3, 7.25], [10.98, 8.98, 0.98], [8.36, 6.26, 3.79], [4.48, 7.36, 8.7], [3.24, 4.4, 5.5], [6.75, 6.32, 5.76], [8.01, 6.34, 11.0], [3.38, 7.87, 11.2], [10.64, 12.19, 5.22], [4.67, 0.58, 7.53], [5.4, 9.38, 2.93], [0.2, 8.5, 4.7], [8.46, 3.84, 8.59], [10.12, 4.64, 4.41], [0.52, 9.79, 2.44], [3.78, 5.76, 0.83], [2.19, 0.91, 0.35], [11.68, 1.19, 9.03], [11.16, 10.08, 6.24], [1.2, 8.6, 0.18], [11.41, 0.09, 2.76], [7.08, 11.71, 0.96], [7.13, 8.42, 4.45], [8.04, 10.18, 7.75], [2.92, 11.01, 6.49], [11.02, 2.78, 3.16], [5.1, 7.85, 0.84], [1.65, 6.41, 4.87], [10.23, 7.09, 11.84], [6.98, 0.07, 8.18], [8.91, 1.43, 9.0], [8.8, 10.61, 5.4], [5.9, 12.23, 11.16], [11.73, 5.77, 5.93], [8.43, 1.42, 11.86], [5.55, 2.33, 3.7], [12.07, 10.86, 9.21], [8.67, 5.0, 6.39], [3.28, 3.4, 3.18], [10.72, 1.66, 0.82], [10.34, 0.22, 10.74], [6.37, 5.66, 0.5], [4.05, 1.59, 11.42], [1.77, 11.89, 2.54], [2.56, 3.3, 10.13]], "La": [[4.1, 8.05, 5.72], [2.27, 0.56, 9.07], [1.92, 5.51, 7.88], [0.29, 11.23, 12.09], [3.14, 1.3, 5.15], [10.39, 6.01, 9.07], [6.41, 3.07, 6.35], [6.12, 2.57, 0.98], [9.25, 4.44, 1.18], [8.51, 1.05, 3.4], [10.59, 2.78, 6.65], [9.44, 7.76, 6.12], [5.95, 10.97, 5.6], [4.91, 10.14, 9.16], [0.96, 5.87, 11.53], [2.67, 8.01, 2.59], [7.94, 8.21, 1.45], [4.01, 10.72, 0.61], [1.12, 8.82, 7.54], [11.48, 6.67, 2.71], [4.75, 5.1, 10.42], [5.99, 2.33, 9.49], [5.29, 5.57, 3.42]], "Ti": [[0.98, 2.04, 2.25], [2.79, 3.43, 0.57], [0.5, 2.38, 11.48], [10.25, 2.84, 10.58], [10.42, 10.05, 3.46], [9.89, 9.56, 11.05], [10.07, 11.71, 7.84], [0.81, 10.97, 4.71], [9.54, 11.47, 0.85], [7.95, 8.4, 9.53], [8.13, 11.34, 10.27], [0.86, 4.03, 4.46], [7.0, 6.02, 8.46]]}}, "density": {"method": "The volume that VASP's r²SCAN gave after the learned potential's quench.", "known_error": "Against 31 measured amorphous metals it was 3% high on average, and its root-mean-square error in a change was 9%.", "g_per_cm3": 7.21}, "resistivity": {"method": "Calculated by the Kubo–Greenwood formula, in r²SCAN without spin, by our plane-wave PAW DFT code, at 500 eV on a shifted 3×3×3 mesh. The formula's delta function is broadened to a half-width of 0.1 eV at 1/e of its height. The conductivity is averaged over the axes. The structure is VASP's relaxed one, with no thermal motion, so the temperature enters only by the Fermi function. Spin–orbit coupling, localisation beyond the cell, and a real sample's impurities, voids and surfaces are left out.", "known_error": "It narrowly missed our bar on 93 measured amorphous metals with under 40% of Mn, Fe and Co. It was about 10% low on average, and the root-mean-square error of the logarithm was 26% (32% among films), against 53% for one constant. By a split made afterwards, the 71 that are based on transition metals give 21% against 28%, with 83% of clearly different pairs in the right order, where our bar is 85%. All ten that measure over 300 µΩ cm came out at 0.4 to 0.7 of that. Only one of the 93 held nitrogen, and none was a boride or phosphide of an early transition metal.", "at_300_k_microohm_cm": 160.0, "at_other_broadenings_microohm_cm": {"0.05 eV": 162.0, "0.2 eV": 158.0, "0.4 eV": 157.0}, "notes_on_the_results": {"cautions": ["Among the checked alloys that were calculated at 100 to 200 µΩ cm, one constant did as well as this method (22%), so a small difference from another such alloy may not be real."]}}, "density_of_states": {"method": "Our sums over the same levels, in r²SCAN without spin, by our plane-wave PAW DFT code, each broadened by exp(−x²/s²) with s = 0.15 eV, and counting both spins.", "known_error": "It wasn't checked against measurements. A measured Sommerfeld coefficient is larger than the bare one, by the electrons' coupling to vibrations and spins.", "at_the_fermi_level_per_ev_and_atom": 0.76}, "run_times": ["r²SCAN ground state and Kubo–Greenwood sums in our DFT code (101 atoms): 488 s on 16 vCPUs (AMD EPYC)."]}